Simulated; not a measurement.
{"material": "Au₅Sn on Ge(110)", "family": "metallic compounds on silicon and germanium", "design": {"semiconductor": "Ge", "face": "(110)", "contact": "Au5Sn"}, "name": "Au₅Sn on Ge(110)", "semiconductor": "Ge", "semiconductor_face": "(110)", "contact": "Au5Sn", "contact_structure": "relaxed from COD 1510571", "contact_space_group": "R32", "spin": "none, so any magnetic order is left out", "terminating_element": null, "segregated_element": null, "method": "Periodic cells of alternating semiconductor and contact, each with two interfaces and its own orientation of the contact, which takes the strain. The learned potential PET-MAD chose each cell's endings and arrangement. Our DFT code then relaxed all but the semiconductor's middle in r²SCAN (PAW, 480 eV). A barrier joins r²SCAN's Fermi level to the bulk's HSE06 band edges through the electrostatic potential in that middle, with spin–orbit coupling in the valence edge. It and the interface energy are means of the cell's two interfaces. The interface energy is against the bulk semiconductor and the strained contact, whose strain energy is the learned potential's, at the chemical potentials given, which are in the middle of any range that is left free, and against the pure element for any added atoms. That with no reservoir has each cell at the potentials that favour it least, of those that the two crystals allow. A relaxation has settled once its forces are under 0.12 eV/Å and the next step promises under 0.03 eV, or once they are under 0.35 eV/Å and two steps have gained under 0.03 eV.", "check_against_measurements": {"summary": "This method failed its comparison with measurements on such contacts. Against published barriers of 12 compound contacts on Si and Ge, half of them sputtered nitrides and most with one reading, it was 0.30 eV off (root mean square). The difference between two contacts was 0.36 eV off, which is worse than the 0.26 eV of predicting none, and had the right sign in only 7 of 18 pairs that differ by 0.2 eV or more. Three of the nitrides, including the worst miss, had an amorphous layer at the interface, which the calculation lacks, but it fails without them too. SiGe and interface energies are unchecked. So these values are this method's, and aren't known to be a real contact's.", "properties": {}}, "known_limit": "In the comparison with measurements, six of the seven contacts on Ge whose electron barriers were calculated under 0.35 eV measure 0.49 to 0.60 eV. So a low calculated electron barrier on Ge, or a high one for holes, is probably not a real contact's.", "notes": ["every interface is clean and at 0 K; the search lets the outer 3 to 4 Å of each crystal mix, which for a reactive metal can take up most or all of the contact, as that may be only 11 Å thick", "the search is short and can miss the lowest arrangement, and the barriers have no image lowering or band bending", "the k-mesh is shifted to leave out the zone's centre, so states at a band's very edge aren't sampled; a negative barrier means that the Fermi level lies in the band, and its size is rough", "VASP supplied the band edges' small steps from the k-mesh to the true extrema, and the spin–orbit shift"], "caution": "Some of these results are doubtful; see the notes after them.", "electron_barrier_eV": 0.67, "hole_barrier_eV": -0.02, "hse06_band_gap_eV": 0.65, "interface_energy_J_per_m2": 0.38, "interface_energy_with_no_reservoir_J_per_m2": 0.39, "values_are": "means over the cells", "cells_without_a_result": 0, "barrier_standard_error_eV": 0.1, "barrier_standard_error_is": "from the 0.14 eV by which such a contact's cells usually scatter", "chemical_potentials_against_the_elements_eV": {"Ge": 0.0, "Au": -0.02, "Sn": -0.09}, "cells": [{"contact_face": "(01-12)", "contact_strains_percent": [4.4, -0.1], "area_angstrom2": 91.1, "formula": "Au57Ge104Sn13", "electron_barrier_eV": 0.68, "hole_barrier_eV": -0.03, "interface_energy_J_per_m2": 0.37, "k_mesh": [6, 2, 1], "largest_force_eV_per_angstrom": 0.043, "relaxation_settled": true, "thickest_mixed_layer_angstrom": 0.0, "contact_atoms": 70, "contact_atoms_over_3.6_angstrom_from_the_semiconductors": 52, "structure_from_the_learned_potential": {"lattice_angstrom": [[0.0, 5.676, 0.0], [-16.053, 0.0, 0.0], [2.228, -0.957, 41.624]], "species": ["Au", "Au", "Au", "Au", "Au", "Au", "Sn", "Au", "Au", "Au", "Au", "Au", "Sn", "Sn", "Au", "Au", "Au", "Au", "Sn", "Au", "Ge", "Ge", "Ge", "Ge", "Ge", "Ge", "Ge", "Ge", "Ge", "Ge", "Ge", "Ge", "Ge", "Ge", "Ge", "Ge", "Ge", "Ge", "Ge", "Ge", "Ge", "Ge", "Ge", "Ge", "Ge", "Ge", "Ge", "Ge", "Ge", "Ge", "Ge", "Ge", "Ge", "Ge", "Ge", "Ge", "Ge", "Ge", "Ge", "Ge", "Ge", "Ge", "Ge", "Ge", "Ge", "Ge", "Ge", "Ge", "Ge", "Ge", "Ge", "Ge", "Ge", "Ge", "Ge", "Ge", "Ge", "Ge", "Ge", "Ge", "Ge", "Ge", "Ge", "Ge", "Ge", "Ge", "Ge", "Ge", "Ge", "Ge", "Ge", "Ge", "Ge", "Ge", "Ge", "Ge", "Ge", "Ge", "Ge", "Ge", "Ge", "Ge", "Ge", "Ge", "Ge", "Ge", "Ge", "Ge", "Ge", "Ge", "Ge", "Ge", "Ge", "Ge", "Ge", "Ge", "Ge", "Ge", "Ge", "Ge", "Ge", "Ge", "Ge", "Ge", "Au", "Au", "Au", "Au", "Au", "Au", "Au", "Au", "Au", "Sn", "Sn", "Au", "Au", "Sn", "Au", "Au", "Au", "Au", "Au", "Au", "Au", "Au", "Au", "Au", "Au", "Au", "Au", "Au", "Au", "Sn", "Sn", "Sn", "Au", "Au", "Au", "Au", "Au", "Au", "Au", "Au", "Au", "Au", "Au", "Au", "Au", "Au", "Au", "Sn", "Sn", "Sn"], "cartesian_positions_angstrom": [[-12.006, 0.378, -17.296], [-2.313, 3.284, -17.287], [-7.075, 0.625, -17.117], [-7.717, 3.402, -17.063], [-1.65, 0.431, -17.04], [-4.38, 1.514, -16.251], [-14.158, 4.402, -16.014], [-5.279, 4.347, -15.903], [-9.893, 4.681, -15.878], [-0.005, 2.389, -15.865], [-11.927, 2.676, -15.584], [-6.764, 2.223, -14.649], [-2.755, 4.598, -14.812], [-7.597, 5.222, -14.424], [-0.166, 5.525, -14.377], [-12.062, 5.466, -14.422], [-9.716, 1.387, -14.252], [-2.302, 1.83, -14.311], [-14.063, 1.566, -14.167], [-4.819, 0.518, -13.543], [-10.026, 2.785, -12.216], [-12.004, 4.322, -12.193], [-5.904, 2.624, -12.141], [-0.026, 4.349, -12.153], [-7.937, 4.072, -12.024], [-2.045, 2.896, -12.078], [-14.05, 2.97, -11.939], [-4.101, 4.322, -11.978], [-10.019, 1.428, -10.132], [-12.014, 5.676, -10.108], [-8.022, 5.639, -10.096], [-0.016, 0.034, -10.088], [-14.035, 1.431, -10.036], [-2.035, 1.436, -10.066], [-6.019, 1.378, -10.01], [-4.022, 5.657, -9.937], [-10.03, 2.814, -8.069], [-12.026, 4.271, -8.064], [-16.047, 4.281, -8.059], [-8.043, 4.27, -8.045], [-6.044, 2.837, -8.031], [-14.037, 2.846, -8.028], [-1.988, 2.828, -8.036], [-4.006, 4.22, -7.98], [-14.047, 1.419, -6.02], [-10.033, 1.419, -6.02], [-6.02, 1.419, -6.02], [-2.007, 1.419, -6.02], [-12.04, 0.0, -6.02], [-8.027, 0.0, -6.02], [-4.013, 0.0, -6.02], [0.0, 0.0, -6.02], [-12.04, 4.257, -4.013], [-8.027, 4.257, -4.013], [-4.013, 4.257, -4.013], [0.0, 4.257, -4.013], [-10.033, 2.838, -4.013], [-6.02, 2.838, -4.013], [-2.007, 2.838, -4.013], [-14.047, 2.838, -4.013], [-10.033, 1.419, -2.007], [-6.02, 1.419, -2.007], [-2.007, 1.419, -2.007], [-14.047, 1.419, -2.007], [-8.027, 0.0, -2.007], [-4.013, 0.0, -2.007], [0.0, 0.0, -2.007], [-12.04, 0.0, -2.007], [-8.027, 4.257, 0.0], [-4.013, 4.257, 0.0], [0.0, 4.257, 0.0], [-12.04, 4.257, 0.0], [-6.02, 2.838, 0.0], [-2.007, 2.838, 0.0], [-14.047, 2.838, 0.0], [-10.033, 2.838, 0.0], [-6.02, 1.419, 2.007], [-2.007, 1.419, 2.007], [-14.047, 1.419, 2.007], [-10.033, 1.419, 2.007], [-4.013, 0.0, 2.007], [0.0, 0.0, 2.007], [-12.04, 0.0, 2.007], [-8.027, 0.0, 2.007], [-4.013, 4.257, 4.013], [0.0, 4.257, 4.013], [-12.04, 4.257, 4.013], [-8.027, 4.257, 4.013], [-2.007, 2.838, 4.013], [-14.047, 2.838, 4.013], [-10.033, 2.838, 4.013], [-6.02, 2.838, 4.013], [-2.007, 1.419, 6.02], [-14.047, 1.419, 6.02], [-10.033, 1.419, 6.02], [-6.02, 1.419, 6.02], [0.0, 0.0, 6.02], [-12.04, 0.0, 6.02], [-8.027, 0.0, 6.02], [-4.013, 0.0, 6.02], [-2.021, 2.829, 8.036], [-14.054, 2.853, 8.006], [-0.016, 4.262, 8.036], [-12.025, 4.244, 8.02], [-6.021, 2.84, 8.04], [-4.02, 4.277, 8.068], [-10.02, 2.825, 8.043], [-8.026, 4.281, 8.062], [-2.01, 1.403, 10.045], [-14.042, 1.393, 9.966], [-16.043, 5.661, 10.059], [-12.042, 5.66, 10.021], [-6.014, 1.45, 10.074], [-4.022, -0.01, 10.128], [-8.036, 0.038, 10.088], [-10.061, 1.438, 10.08], [-2.006, 2.822, 12.044], [-6.022, 2.864, 12.094], [-16.012, 4.187, 12.057], [-13.99, 2.707, 12.03], [-4.007, 4.28, 12.208], [-8.049, 4.289, 12.095], [-12.119, 4.332, 12.116], [-10.08, 2.878, 12.094], [-12.99, 0.732, 13.489], [-1.74, 1.23, 13.908], [-6.073, 1.313, 13.975], [-8.511, 5.361, 14.298], [-15.553, 5.108, 14.309], [-3.964, 5.284, 14.494], [-15.248, 2.255, 14.368], [-10.287, 1.803, 14.332], [-11.279, 4.651, 14.654], [-7.8, 2.834, 15.471], [-2.888, 2.916, 15.787], [-1.523, 5.36, 16.195], [-6.324, 5.259, 16.074], [-12.928, 2.666, 15.698], [-9.865, 0.383, 16.742], [-14.904, 0.495, 16.823], [-4.01, 0.642, 17.192], [-10.395, 3.224, 16.944], [-15.968, 3.163, 16.92], [-5.237, 3.13, 17.471], [-7.984, 4.272, 18.192], [-13.32, 4.14, 18.028], [-2.666, 4.128, 18.522], [-12.402, 1.238, 18.053], [-1.585, 1.427, 18.471], [-7.431, 1.429, 17.979], [-9.79, 2.079, 19.442], [-14.931, 2.015, 19.421], [-4.135, 2.069, 19.863], [-10.655, 4.922, 19.372], [-15.924, 4.866, 19.33], [-5.45, 5.198, 19.525], [-12.377, 2.797, 20.546], [-1.327, 2.883, 20.875], [-7.001, 2.907, 20.5], [-13.258, 5.581, 20.575], [-2.364, 5.697, 20.898], [-8.079, 5.815, 20.688], [-10.602, 0.852, 21.978], [-15.743, 0.746, 21.975], [-5.655, 1.036, 22.072], [-14.867, 3.659, 22.12], [-4.48, 3.973, 21.984], [-9.624, 3.558, 21.911], [-12.238, 4.329, 23.04], [-1.807, 4.304, 23.254], [-7.152, 4.453, 23.018], [-13.189, 1.471, 23.057], [-3.008, 1.693, 23.025], [-8.164, 1.698, 23.546]]}, "structure_relaxed_in_r2scan": {"lattice_angstrom": [[0.0, 5.676, 0.0], [-16.053, 0.0, 0.0], [2.223, -1.088, 41.566]], "species": ["Au", "Au", "Au", "Au", "Au", "Au", "Sn", "Au", "Au", "Au", "Au", "Au", "Sn", "Sn", "Au", "Au", "Au", "Au", "Sn", "Au", "Ge", "Ge", "Ge", "Ge", "Ge", "Ge", "Ge", "Ge", "Ge", "Ge", "Ge", "Ge", "Ge", "Ge", "Ge", "Ge", "Ge", "Ge", "Ge", "Ge", "Ge", "Ge", "Ge", "Ge", "Ge", "Ge", "Ge", "Ge", "Ge", "Ge", "Ge", "Ge", "Ge", "Ge", "Ge", "Ge", "Ge", "Ge", "Ge", "Ge", "Ge", "Ge", "Ge", "Ge", "Ge", "Ge", "Ge", "Ge", "Ge", "Ge", "Ge", "Ge", "Ge", "Ge", "Ge", "Ge", "Ge", "Ge", "Ge", "Ge", "Ge", "Ge", "Ge", "Ge", "Ge", "Ge", "Ge", "Ge", "Ge", "Ge", "Ge", "Ge", "Ge", "Ge", "Ge", "Ge", "Ge", "Ge", "Ge", "Ge", "Ge", "Ge", "Ge", "Ge", "Ge", "Ge", "Ge", "Ge", "Ge", "Ge", "Ge", "Ge", "Ge", "Ge", "Ge", "Ge", "Ge", "Ge", "Ge", "Ge", "Ge", "Ge", "Ge", "Ge", "Au", "Au", "Au", "Au", "Au", "Au", "Au", "Au", "Au", "Sn", "Sn", "Au", "Au", "Sn", "Au", "Au", "Au", "Au", "Au", "Au", "Au", "Au", "Au", "Au", "Au", "Au", "Au", "Au", "Au", "Sn", "Sn", "Sn", "Au", "Au", "Au", "Au", "Au", "Au", "Au", "Au", "Au", "Au", "Au", "Au", "Au", "Au", "Au", "Sn", "Sn", "Sn"], "cartesian_positions_angstrom": [[-12.082, 0.466, -17.166], [-2.219, 3.324, -17.179], [-7.172, 0.592, -17.043], [-7.735, 3.347, -16.976], [-1.77, 0.5, -16.993], [-4.449, 1.573, -16.309], [-14.186, 4.451, -16.014], [-5.297, 4.35, -15.872], [-9.903, 4.75, -15.921], [0.194, 2.233, -15.957], [-11.91, 2.723, -15.427], [-6.702, 2.14, -14.594], [-2.738, 4.655, -14.783], [-7.665, 5.165, -14.423], [-0.167, 5.629, -14.252], [-12.048, 5.436, -14.366], [-9.709, 1.37, -14.164], [-2.244, 1.949, -14.364], [-14.018, 1.528, -14.051], [-4.733, 0.475, -13.534], [-10.022, 2.798, -12.177], [-11.997, 4.327, -12.135], [-5.898, 2.607, -12.141], [-0.052, 4.328, -12.121], [-7.925, 4.074, -11.993], [-2.048, 2.874, -12.053], [-14.052, 3.004, -11.878], [-4.088, 4.274, -11.936], [-10.019, 1.433, -10.105], [-12.016, 5.685, -10.071], [-8.018, 5.647, -10.071], [-0.01, 0.015, -10.067], [-14.045, 1.427, -10.007], [-2.031, 1.416, -10.052], [-6.02, 1.388, -10.008], [-4.027, 5.663, -9.934], [-10.028, 2.823, -8.055], [-12.029, 4.263, -8.051], [-16.053, 4.27, -8.044], [-8.039, 4.26, -8.034], [-6.037, 2.839, -8.028], [-14.044, 2.851, -8.012], [-1.994, 2.831, -8.034], [-4.009, 4.218, -7.981], [-14.047, 1.419, -6.02], [-10.033, 1.419, -6.02], [-6.02, 1.419, -6.02], [-2.007, 1.419, -6.02], [-12.04, 0.0, -6.02], [-8.027, 0.0, -6.02], [-4.013, 0.0, -6.02], [0.0, 0.0, -6.02], [-12.04, 4.257, -4.013], [-8.027, 4.257, -4.013], [-4.013, 4.257, -4.013], [0.0, 4.257, -4.013], [-10.033, 2.838, -4.013], [-6.02, 2.838, -4.013], [-2.007, 2.838, -4.013], [-14.047, 2.838, -4.013], [-10.033, 1.419, -2.007], [-6.02, 1.419, -2.007], [-2.007, 1.419, -2.007], [-14.047, 1.419, -2.007], [-8.027, 0.0, -2.007], [-4.013, 0.0, -2.007], [0.0, 0.0, -2.007], [-12.04, 0.0, -2.007], [-8.027, 4.257, 0.0], [-4.013, 4.257, 0.0], [0.0, 4.257, 0.0], [-12.04, 4.257, 0.0], [-6.02, 2.838, 0.0], [-2.007, 2.838, 0.0], [-14.047, 2.838, 0.0], [-10.033, 2.838, 0.0], [-6.02, 1.419, 2.007], [-2.007, 1.419, 2.007], [-14.047, 1.419, 2.007], [-10.033, 1.419, 2.007], [-4.013, 0.0, 2.007], [0.0, 0.0, 2.007], [-12.04, 0.0, 2.007], [-8.027, 0.0, 2.007], [-4.013, 4.257, 4.013], [0.0, 4.257, 4.013], [-12.04, 4.257, 4.013], [-8.027, 4.257, 4.013], [-2.007, 2.838, 4.013], [-14.047, 2.838, 4.013], [-10.033, 2.838, 4.013], [-6.02, 2.838, 4.013], [-2.007, 1.419, 6.02], [-14.047, 1.419, 6.02], [-10.033, 1.419, 6.02], [-6.02, 1.419, 6.02], [0.0, 0.0, 6.02], [-12.04, 0.0, 6.02], [-8.027, 0.0, 6.02], [-4.013, 0.0, 6.02], [-2.022, 2.84, 8.034], [-14.054, 2.853, 8.004], [-0.015, 4.252, 8.027], [-12.028, 4.239, 8.019], [-6.015, 2.843, 8.04], [-4.02, 4.277, 8.067], [-10.02, 2.84, 8.03], [-8.018, 4.274, 8.057], [-2.01, 1.416, 10.042], [-14.037, 1.381, 9.954], [-16.048, 5.677, 10.032], [-12.03, 5.662, 10.015], [-6.007, 1.463, 10.079], [-4.017, 0.0, 10.118], [-8.023, 0.046, 10.074], [-10.048, 1.431, 10.044], [-1.991, 2.83, 12.054], [-6.019, 2.906, 12.087], [-16.008, 4.187, 12.001], [-13.993, 2.744, 11.977], [-3.99, 4.293, 12.187], [-8.065, 4.293, 12.071], [-12.098, 4.312, 12.095], [-10.063, 2.863, 12.054], [-13.058, 0.719, 13.384], [-1.701, 1.256, 13.934], [-6.044, 1.361, 13.976], [-8.52, 5.378, 14.273], [-15.562, 5.108, 14.238], [-3.96, 5.302, 14.462], [-15.2, 2.274, 14.325], [-10.27, 1.846, 14.304], [-11.305, 4.701, 14.581], [-7.755, 2.922, 15.403], [-3.026, 2.94, 15.663], [-1.516, 5.257, 16.169], [-6.288, 5.313, 16.07], [-12.852, 2.598, 15.64], [-10.022, 0.398, 16.733], [-14.946, 0.477, 16.755], [-3.984, 0.655, 17.182], [-10.319, 3.249, 16.874], [-15.864, 3.161, 16.883], [-5.268, 3.097, 17.398], [-7.943, 4.278, 18.101], [-13.225, 4.164, 17.886], [-2.663, 4.079, 18.507], [-12.507, 1.235, 18.022], [-1.587, 1.386, 18.412], [-7.576, 1.448, 17.875], [-9.874, 2.156, 19.494], [-15.004, 1.964, 19.396], [-4.125, 2.009, 19.81], [-10.644, 4.941, 19.322], [-15.906, 4.831, 19.284], [-5.469, 5.171, 19.472], [-12.52, 2.826, 20.422], [-1.336, 2.818, 20.847], [-7.132, 2.922, 20.475], [-13.189, 5.583, 20.546], [-2.229, 5.637, 20.909], [-8.047, 5.814, 20.532], [-10.464, 0.819, 21.999], [-15.62, 0.747, 22.006], [-5.689, 1.054, 21.999], [-14.915, 3.648, 22.154], [-4.541, 3.976, 21.915], [-9.641, 3.565, 21.95], [-12.223, 4.327, 22.967], [-1.85, 4.135, 23.247], [-7.179, 4.494, 22.964], [-13.078, 1.538, 22.946], [-3.116, 1.642, 22.947], [-8.18, 1.638, 23.602]]}}, {"contact_face": "(01-12)", "contact_strains_percent": [-0.1, -2.1], "area_angstrom2": 113.9, "formula": "Au62Ge140Sn16", "electron_barrier_eV": 0.67, "hole_barrier_eV": -0.01, "interface_energy_J_per_m2": 0.39, "k_mesh": [6, 2, 1], "largest_force_eV_per_angstrom": 0.043, "relaxation_settled": true, "thickest_mixed_layer_angstrom": 0.0, "contact_atoms": 78, "contact_atoms_over_3.6_angstrom_from_the_semiconductors": 54, "structure_from_the_learned_potential": {"lattice_angstrom": [[0.0, 5.676, 0.0], [-20.067, 0.0, 0.0], [-1.763, 1.208, 42.255]], "species": ["Au", "Au", "Au", "Au", "Au", "Au", "Au", "Au", "Au", "Au", "Au", "Au", "Au", "Au", "Sn", "Sn", "Sn", "Au", "Au", "Sn", "Au", "Ge", "Ge", "Ge", "Ge", "Ge", "Ge", "Ge", "Ge", "Ge", "Ge", "Ge", "Ge", "Ge", "Ge", "Ge", "Ge", "Ge", "Ge", "Ge", "Ge", "Ge", "Ge", "Ge", "Ge", "Ge", "Ge", "Ge", "Ge", "Ge", "Ge", "Ge", "Ge", "Ge", "Ge", "Ge", "Ge", "Ge", "Ge", "Ge", "Ge", "Ge", "Ge", "Ge", "Ge", "Ge", "Ge", "Ge", "Ge", "Ge", "Ge", "Ge", "Ge", "Ge", "Ge", "Ge", "Ge", "Ge", "Ge", "Ge", "Ge", "Ge", "Ge", "Ge", "Ge", "Ge", "Ge", "Ge", "Ge", "Ge", "Ge", "Ge", "Ge", "Ge", "Ge", "Ge", "Ge", "Ge", "Ge", "Ge", "Ge", "Ge", "Ge", "Ge", "Ge", "Ge", "Ge", "Ge", "Ge", "Ge", "Ge", "Ge", "Ge", "Ge", "Ge", "Ge", "Ge", "Ge", "Ge", "Ge", "Ge", "Ge", "Ge", "Ge", "Ge", "Ge", "Ge", "Ge", "Ge", "Ge", "Ge", "Ge", "Ge", "Ge", "Ge", "Ge", "Ge", "Ge", "Ge", "Ge", "Ge", "Ge", "Ge", "Ge", "Ge", "Ge", "Ge", "Ge", "Ge", "Ge", "Ge", "Ge", "Ge", "Ge", "Ge", "Ge", "Ge", "Ge", "Ge", "Ge", "Ge", "Au", "Au", "Au", "Sn", "Au", "Au", "Sn", "Sn", "Au", "Sn", "Au", "Au", "Au", "Au", "Au", "Au", "Au", "Au", "Au", "Au", "Au", "Au", "Au", "Au", "Au", "Sn", "Sn", "Sn", "Sn", "Au", "Au", "Au", "Au", "Au", "Au", "Au", "Au", "Au", "Au", "Au", "Au", "Au", "Au", "Au", "Au", "Au", "Au", "Au", "Au", "Sn", "Sn", "Sn", "Sn", "Au", "Au", "Au", "Au"], "cartesian_positions_angstrom": [[-2.825, 0.666, -16.741], [-7.597, 0.718, -16.833], [-12.361, 0.825, -16.704], [-17.248, 0.648, -16.7], [-18.619, 4.003, -15.835], [-3.965, 3.169, -16.013], [-13.631, 4.309, -15.689], [-1.375, 4.103, -15.791], [-6.588, 4.065, -15.693], [-10.878, 4.406, -15.446], [-16.029, 3.043, -15.376], [-8.984, 2.474, -14.886], [-13.605, 1.756, -14.388], [-6.276, 1.559, -14.435], [-15.763, -0.01, -14.394], [-4.221, 5.444, -14.42], [-8.51, 5.401, -14.267], [-18.093, 1.696, -14.276], [-2.144, 1.738, -14.324], [-20.114, 5.7, -14.055], [-11.029, 0.859, -13.684], [-13.938, 2.98, -12.227], [-11.938, 4.525, -12.227], [-6.024, 2.716, -12.198], [-10.17, 2.76, -12.145], [-16.042, 4.28, -12.074], [-18.07, 2.84, -12.079], [-2.0, 2.773, -12.083], [-4.024, 4.169, -12.048], [-8.07, 4.1, -11.982], [-0.023, 4.209, -11.89], [-13.98, 1.512, -10.154], [-6.045, 1.378, -10.109], [-15.99, 0.054, -10.086], [-10.061, 1.437, -10.043], [-8.07, 5.649, -10.058], [-12.035, 5.68, -10.042], [-4.041, 5.627, -10.062], [-18.032, 1.426, -10.05], [-2.032, 1.384, -10.047], [-20.058, 5.689, -9.967], [-6.034, 2.802, -8.069], [-14.04, 2.83, -8.058], [-10.035, 2.843, -8.028], [-16.023, 4.293, -8.06], [-2.019, 2.822, -8.041], [-18.031, 2.847, -8.036], [-12.047, 4.263, -8.034], [-8.027, 4.258, -8.031], [-4.031, 4.241, -8.03], [0.004, 4.238, -8.001], [-14.047, 1.419, -6.02], [-10.033, 1.419, -6.02], [-6.02, 1.419, -6.02], [-2.007, 1.419, -6.02], [-18.06, 1.419, -6.02], [-12.04, 0.0, -6.02], [-8.027, 0.0, -6.02], [-4.013, 0.0, -6.02], [0.0, 0.0, -6.02], [-16.053, 0.0, -6.02], [-12.04, 4.257, -4.013], [-8.027, 4.257, -4.013], [-4.013, 4.257, -4.013], [0.0, 4.257, -4.013], [-16.053, 4.257, -4.013], [-10.033, 2.838, -4.013], [-6.02, 2.838, -4.013], [-2.007, 2.838, -4.013], [-18.06, 2.838, -4.013], [-14.047, 2.838, -4.013], [-10.033, 1.419, -2.007], [-6.02, 1.419, -2.007], [-2.007, 1.419, -2.007], [-18.06, 1.419, -2.007], [-14.047, 1.419, -2.007], [-8.027, 0.0, -2.007], [-4.013, 0.0, -2.007], [0.0, 0.0, -2.007], [-16.053, 0.0, -2.007], [-12.04, 0.0, -2.007], [-8.027, 4.257, 0.0], [-4.013, 4.257, 0.0], [0.0, 4.257, 0.0], [-16.053, 4.257, 0.0], [-12.04, 4.257, 0.0], [-6.02, 2.838, 0.0], [-2.007, 2.838, 0.0], [-18.06, 2.838, 0.0], [-14.047, 2.838, 0.0], [-10.033, 2.838, 0.0], [-6.02, 1.419, 2.007], [-2.007, 1.419, 2.007], [-18.06, 1.419, 2.007], [-14.047, 1.419, 2.007], [-10.033, 1.419, 2.007], [-4.013, 0.0, 2.007], [0.0, 0.0, 2.007], [-16.053, 0.0, 2.007], [-12.04, 0.0, 2.007], [-8.027, 0.0, 2.007], [-4.013, 4.257, 4.013], [0.0, 4.257, 4.013], [-16.053, 4.257, 4.013], [-12.04, 4.257, 4.013], [-8.027, 4.257, 4.013], [-2.007, 2.838, 4.013], [-18.06, 2.838, 4.013], [-14.047, 2.838, 4.013], [-10.033, 2.838, 4.013], [-6.02, 2.838, 4.013], [-2.007, 1.419, 6.02], [-18.06, 1.419, 6.02], [-14.047, 1.419, 6.02], [-10.033, 1.419, 6.02], [-6.02, 1.419, 6.02], [0.0, 0.0, 6.02], [-16.053, 0.0, 6.02], [-12.04, 0.0, 6.02], [-8.027, 0.0, 6.02], [-4.013, 0.0, 6.02], [-16.052, 4.242, 8.002], [-0.017, 4.254, 8.02], [-4.025, 4.254, 8.028], [-12.019, 4.255, 8.032], [-14.029, 2.837, 8.026], [-18.074, 2.839, 8.026], [-2.019, 2.823, 8.052], [-6.033, 2.827, 8.057], [-8.032, 4.269, 8.053], [-10.023, 2.819, 8.062], [-16.053, 5.698, 9.963], [-4.031, 5.671, 10.037], [-0.011, 5.656, 10.033], [-14.015, 1.399, 10.02], [-18.074, 1.416, 10.033], [-2.017, 1.413, 10.086], [-6.039, 1.431, 10.102], [-12.014, 5.653, 10.058], [-8.041, 5.671, 10.093], [-10.036, 1.446, 10.125], [-16.041, 4.235, 11.904], [-4.025, 4.244, 12.034], [-20.058, 4.223, 12.033], [-14.054, 2.83, 12.009], [-18.034, 2.818, 12.053], [-6.042, 2.837, 12.147], [-2.013, 2.823, 12.123], [-12.062, 4.268, 12.098], [-8.046, 4.275, 12.134], [-10.046, 2.839, 12.192], [-20.038, 5.654, 14.016], [-15.984, 5.531, 13.958], [-4.023, 5.664, 14.019], [-17.981, 1.355, 14.064], [-12.118, 0.131, 14.036], [-1.994, 1.415, 14.183], [-14.181, 1.543, 14.127], [-6.01, 1.436, 14.213], [-8.03, 0.01, 14.157], [-10.048, 1.461, 14.284], [-4.302, 4.012, 15.814], [-15.18, 3.6, 15.485], [0.204, 4.095, 15.945], [-12.565, 4.586, 16.389], [-17.625, 2.181, 16.396], [-1.879, 2.251, 16.557], [-8.156, 4.188, 16.432], [-17.394, 5.05, 16.609], [-10.452, 2.571, 16.497], [-2.113, 5.172, 16.963], [-6.272, 2.196, 16.574], [-13.384, 1.888, 16.686], [-10.223, 5.497, 17.691], [-14.904, 5.345, 17.817], [-4.987, 5.665, 18.079], [-4.166, 2.839, 18.33], [-19.6, 2.604, 18.245], [-7.663, 0.619, 18.467], [-17.616, 0.676, 19.098], [-11.734, 3.389, 18.933], [-16.832, 3.484, 19.007], [-2.42, 0.821, 19.371], [-12.557, 0.654, 19.027], [-1.74, 3.715, 19.457], [-6.918, 3.489, 19.016], [-9.921, 1.474, 20.057], [-15.015, 1.508, 20.146], [0.035, 1.372, 20.67], [-5.209, 1.484, 20.558], [-9.3, 4.291, 20.334], [-14.191, 4.203, 20.351], [-19.197, 4.351, 20.603], [-4.203, 4.462, 20.744], [-11.72, 5.122, 21.51], [-16.618, 5.116, 21.565], [-1.663, 5.049, 22.017], [-6.871, 5.067, 21.545], [-12.463, 2.258, 21.541], [-17.418, 2.258, 21.704], [-2.627, 2.187, 21.884], [-7.707, 2.274, 21.619], [-10.252, 3.267, 23.11], [-14.844, 3.159, 23.022], [0.121, 3.053, 23.13], [-5.168, 3.106, 23.072], [-14.15, 0.253, 22.869], [-19.126, 0.174, 23.248], [-4.22, 0.152, 23.299], [-9.354, 0.311, 22.91], [-12.511, 4.03, 24.564], [-17.301, 3.882, 24.2], [-2.509, 3.657, 24.394], [-7.676, 3.829, 24.205], [-11.772, 1.072, 24.148], [-16.52, 1.019, 24.178], [-1.573, 1.042, 24.394], [-6.854, 0.908, 24.118]]}, "structure_relaxed_in_r2scan": {"lattice_angstrom": [[0.0, 5.676, 0.0], [-20.067, 0.0, 0.0], [-1.836, 1.304, 42.301]], "species": ["Au", "Au", "Au", "Au", "Au", "Au", "Au", "Au", "Au", "Au", "Au", "Au", "Au", "Au", "Sn", "Sn", "Sn", "Au", "Au", "Sn", "Au", "Ge", "Ge", "Ge", "Ge", "Ge", "Ge", "Ge", "Ge", "Ge", "Ge", "Ge", "Ge", "Ge", "Ge", "Ge", "Ge", "Ge", "Ge", "Ge", "Ge", "Ge", "Ge", "Ge", "Ge", "Ge", "Ge", "Ge", "Ge", "Ge", "Ge", "Ge", "Ge", "Ge", "Ge", "Ge", "Ge", "Ge", "Ge", "Ge", "Ge", "Ge", "Ge", "Ge", "Ge", "Ge", "Ge", "Ge", "Ge", "Ge", "Ge", "Ge", "Ge", "Ge", "Ge", "Ge", "Ge", "Ge", "Ge", "Ge", "Ge", "Ge", "Ge", "Ge", "Ge", "Ge", "Ge", "Ge", "Ge", "Ge", "Ge", "Ge", "Ge", "Ge", "Ge", "Ge", "Ge", "Ge", "Ge", "Ge", "Ge", "Ge", "Ge", "Ge", "Ge", "Ge", "Ge", "Ge", "Ge", "Ge", "Ge", "Ge", "Ge", "Ge", "Ge", "Ge", "Ge", "Ge", "Ge", "Ge", "Ge", "Ge", "Ge", "Ge", "Ge", "Ge", "Ge", "Ge", "Ge", "Ge", "Ge", "Ge", "Ge", "Ge", "Ge", "Ge", "Ge", "Ge", "Ge", "Ge", "Ge", "Ge", "Ge", "Ge", "Ge", "Ge", "Ge", "Ge", "Ge", "Ge", "Ge", "Ge", "Ge", "Ge", "Ge", "Ge", "Ge", "Ge", "Ge", "Ge", "Ge", "Au", "Au", "Au", "Sn", "Au", "Au", "Sn", "Sn", "Au", "Sn", "Au", "Au", "Au", "Au", "Au", "Au", "Au", "Au", "Au", "Au", "Au", "Au", "Au", "Au", "Au", "Sn", "Sn", "Sn", "Sn", "Au", "Au", "Au", "Au", "Au", "Au", "Au", "Au", "Au", "Au", "Au", "Au", "Au", "Au", "Au", "Au", "Au", "Au", "Au", "Au", "Sn", "Sn", "Sn", "Sn", "Au", "Au", "Au", "Au"], "cartesian_positions_angstrom": [[-3.025, 0.558, -16.608], [-7.656, 0.702, -16.778], [-12.446, 0.836, -16.764], [-17.096, 0.642, -16.685], [-18.427, 4.058, -15.699], [-3.772, 3.338, -16.198], [-13.634, 4.348, -15.607], [-1.105, 4.094, -15.915], [-6.396, 4.124, -15.641], [-10.894, 4.518, -15.497], [-15.918, 2.912, -15.32], [-9.213, 2.385, -14.817], [-13.591, 1.657, -14.314], [-6.402, 1.592, -14.365], [-15.839, -0.098, -14.329], [-4.302, 5.51, -14.29], [-8.507, 5.305, -14.31], [-18.082, 1.668, -14.237], [-2.226, 1.8, -14.309], [-20.18, 5.763, -14.05], [-11.077, 0.743, -13.513], [-13.933, 2.919, -12.178], [-11.948, 4.45, -12.134], [-6.047, 2.725, -12.158], [-10.166, 2.733, -12.128], [-16.023, 4.252, -11.99], [-18.077, 2.86, -12.059], [-2.006, 2.78, -12.061], [-4.036, 4.158, -11.996], [-8.086, 4.111, -11.97], [-0.039, 4.223, -11.915], [-13.992, 1.494, -10.095], [-6.047, 1.378, -10.083], [-16.003, 0.05, -10.032], [-10.049, 1.419, -10.025], [-8.062, 5.641, -10.032], [-12.043, 5.681, -10.004], [-4.04, 5.638, -10.031], [-18.044, 1.426, -10.043], [-2.034, 1.387, -10.038], [-20.065, 5.688, -9.97], [-6.031, 2.812, -8.055], [-14.041, 2.847, -8.036], [-10.031, 2.841, -8.026], [-16.034, 4.281, -8.033], [-2.018, 2.828, -8.037], [-18.041, 2.852, -8.033], [-12.042, 4.254, -8.016], [-8.026, 4.247, -8.016], [-4.027, 4.238, -8.018], [0.0, 4.24, -8.001], [-14.047, 1.419, -6.02], [-10.033, 1.419, -6.02], [-6.02, 1.419, -6.02], [-2.007, 1.419, -6.02], [-18.06, 1.419, -6.02], [-12.04, 0.0, -6.02], [-8.027, 0.0, -6.02], [-4.013, 0.0, -6.02], [0.0, 0.0, -6.02], [-16.053, 0.0, -6.02], [-12.04, 4.257, -4.013], [-8.027, 4.257, -4.013], [-4.013, 4.257, -4.013], [0.0, 4.257, -4.013], [-16.053, 4.257, -4.013], [-10.033, 2.838, -4.013], [-6.02, 2.838, -4.013], [-2.007, 2.838, -4.013], [-18.06, 2.838, -4.013], [-14.047, 2.838, -4.013], [-10.033, 1.419, -2.007], [-6.02, 1.419, -2.007], [-2.007, 1.419, -2.007], [-18.06, 1.419, -2.007], [-14.047, 1.419, -2.007], [-8.027, 0.0, -2.007], [-4.013, 0.0, -2.007], [0.0, 0.0, -2.007], [-16.053, 0.0, -2.007], [-12.04, 0.0, -2.007], [-8.027, 4.257, 0.0], [-4.013, 4.257, 0.0], [0.0, 4.257, 0.0], [-16.053, 4.257, 0.0], [-12.04, 4.257, 0.0], [-6.02, 2.838, 0.0], [-2.007, 2.838, 0.0], [-18.06, 2.838, 0.0], [-14.047, 2.838, 0.0], [-10.033, 2.838, 0.0], [-6.02, 1.419, 2.007], [-2.007, 1.419, 2.007], [-18.06, 1.419, 2.007], [-14.047, 1.419, 2.007], [-10.033, 1.419, 2.007], [-4.013, 0.0, 2.007], [0.0, 0.0, 2.007], [-16.053, 0.0, 2.007], [-12.04, 0.0, 2.007], [-8.027, 0.0, 2.007], [-4.013, 4.257, 4.013], [0.0, 4.257, 4.013], [-16.053, 4.257, 4.013], [-12.04, 4.257, 4.013], [-8.027, 4.257, 4.013], [-2.007, 2.838, 4.013], [-18.06, 2.838, 4.013], [-14.047, 2.838, 4.013], [-10.033, 2.838, 4.013], [-6.02, 2.838, 4.013], [-2.007, 1.419, 6.02], [-18.06, 1.419, 6.02], [-14.047, 1.419, 6.02], [-10.033, 1.419, 6.02], [-6.02, 1.419, 6.02], [0.0, 0.0, 6.02], [-16.053, 0.0, 6.02], [-12.04, 0.0, 6.02], [-8.027, 0.0, 6.02], [-4.013, 0.0, 6.02], [-16.047, 4.236, 7.99], [-0.009, 4.246, 8.01], [-4.021, 4.25, 8.018], [-12.018, 4.251, 8.024], [-14.026, 2.836, 8.025], [-18.068, 2.835, 8.026], [-2.013, 2.825, 8.042], [-6.029, 2.829, 8.049], [-8.028, 4.265, 8.041], [-10.021, 2.824, 8.05], [-16.047, 5.686, 9.949], [-4.024, 5.67, 10.016], [-0.003, 5.652, 10.013], [-14.018, 1.389, 10.015], [-18.066, 1.394, 10.02], [-2.009, 1.399, 10.062], [-6.029, 1.422, 10.084], [-12.015, 5.659, 10.036], [-8.032, 5.671, 10.066], [-10.029, 1.433, 10.098], [-16.038, 4.212, 11.874], [-4.01, 4.242, 12.003], [-20.05, 4.219, 12.006], [-14.04, 2.823, 12.003], [-18.033, 2.812, 12.028], [-6.026, 2.837, 12.113], [-2.001, 2.828, 12.075], [-12.05, 4.257, 12.061], [-8.034, 4.269, 12.092], [-10.037, 2.83, 12.157], [-20.039, 5.633, 13.993], [-16.016, 5.537, 13.895], [-3.992, 5.661, 13.988], [-18.001, 1.332, 14.01], [-12.124, 0.116, 14.003], [-1.969, 1.391, 14.084], [-14.207, 1.515, 14.103], [-5.959, 1.45, 14.172], [-8.0, 0.038, 14.091], [-10.05, 1.447, 14.237], [-4.31, 4.04, 15.817], [-15.293, 3.626, 15.434], [0.188, 4.1, 15.947], [-12.572, 4.54, 16.339], [-17.792, 2.139, 16.371], [-1.798, 2.181, 16.45], [-8.112, 4.188, 16.314], [-17.417, 5.075, 16.615], [-10.419, 2.624, 16.398], [-2.147, 5.154, 16.96], [-6.229, 2.219, 16.513], [-13.576, 1.853, 16.616], [-10.162, 5.513, 17.568], [-14.899, 5.274, 17.834], [-4.784, 5.885, 18.052], [-4.378, 3.124, 18.486], [-19.722, 2.637, 18.327], [-7.525, 0.487, 18.354], [-17.606, 0.724, 19.143], [-11.746, 3.437, 18.809], [-16.982, 3.528, 18.948], [-2.258, 1.143, 19.208], [-12.456, 0.716, 18.884], [-1.827, 3.979, 19.492], [-7.243, 3.348, 18.89], [-9.783, 1.336, 19.954], [-14.917, 1.635, 19.926], [0.015, 1.339, 20.772], [-5.188, 1.479, 20.541], [-9.484, 4.137, 20.462], [-14.162, 4.306, 20.386], [-19.227, 4.378, 20.649], [-4.172, 4.573, 20.947], [-11.778, 5.272, 21.536], [-16.68, 5.163, 21.585], [-1.645, 4.843, 22.272], [-6.97, 5.086, 21.291], [-12.37, 2.391, 21.447], [-17.13, 2.358, 21.631], [-2.667, 2.071, 21.892], [-7.625, 2.306, 21.621], [-10.274, 3.261, 23.144], [-14.636, 3.464, 23.092], [0.387, 2.904, 23.088], [-5.2, 3.041, 23.131], [-14.25, 0.584, 22.622], [-19.128, 0.022, 23.374], [-4.176, 0.093, 23.507], [-9.407, 0.348, 22.954], [-12.38, 3.975, 24.816], [-17.134, 3.908, 24.295], [-2.731, 3.445, 24.528], [-7.726, 3.838, 24.284], [-11.87, 1.002, 24.117], [-16.553, 1.049, 24.13], [-1.4, 1.109, 24.423], [-6.901, 0.843, 24.014]]}}], "notes_on_the_results": {"notes": ["at hole barriers under 0.02 eV the Fermi level is inside r²SCAN's own valence band, whose holes may hold the barrier up"]}, "run_times": ["structure search with the learned potential PET-MAD, 2 runs (174 to 218 atoms): 901 to 1,300 s each on 16 vCPUs (AMD EPYC).", "r²SCAN relaxation in our DFT code, 2 runs (174 to 218 atoms): 422 to 539 s each on 60 vCPUs (Intel Xeon).", "r²SCAN single point in our DFT code (174 atoms): 737 s on 60 vCPUs (AMD EPYC).", "r²SCAN single point in our DFT code (218 atoms): 347 s on 60 vCPUs (AMD EPYC)."]}